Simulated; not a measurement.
{"formula": "K2NaRhH6", "space_group": "P-3m1", "property": "refractive index and optical absorption", "method": {"name": "r²SCAN by independent particles, moved to HSE06's gap, without excitons, local fields, phonons or spin–orbit coupling", "program": "dft", "known_error": "In our tests on 54 crystals with direct gaps over 1.2 eV, it missed the refractive index measured below the gap by 3% on average, while Abbe numbers were about a quarter too high, and absorption near the edge was often only half the measured."}, "notes": ["If this gap lies between the filled and the empty d levels of Rh, excitations within that shell can absorb light far below it.", "The onsets share the error of HSE06's gap. In our tests on 13 compounds of Ru, Rh or Os without moments, to which it gave under 2.3 eV, HSE06's gap was always wider than the measured one, by 0.35 eV on average.", "The remaining notes are on the crystal's structure and ground state.", "The gap in r²SCAN is typically 20 to 30% too narrow, by our tests."], "caution": "Some of these results are doubtful; see the notes after them.", "values": {"refractive_index_at_long_wavelengths": 1.68, "electronic_permittivity": 2.81, "refractive_index_at_589_nm": 1.72, "refractive_index_at_589_nm_by_polarisation": {"across c": 1.71, "along c": 1.73}, "birefringence_at_long_wavelengths": 0.021, "birefringence_at_589_nm": 0.026, "abbe_number": 24, "onset_of_direct_absorption_at_1_per_μm_eV": 4.96, "onset_above_band_gap_eV": 0.51, "onset_of_direct_absorption_at_10_per_μm_eV": 5.61, "direct_absorption_at_589_nm_per_μm": 0, "efficiency_of_an_ideal_solar_cell_0.5_μm_thick_by_direct_absorption_percent": 0.0}, "structure": {"cell": {"a": 5.821, "c": 5.624}, "sites": [["K", "2d", "1/3", "2/3", 0.345], ["Na", "1a", 0, 0, 0], ["Rh", "1b", 0, 0, 0.5], ["H", "6i", 0.1357, 0.8643, 0.6709]], "relaxed_in": "r²SCAN", "starting_structure": "a calculated one from the Alexandria database"}, "ground_state": {"method": "r²SCAN", "program": "dft", "energy_above_hull_meV_per_atom": 1, "magnetic_order": "none"}, "notes_on_the_results": {"notes": ["Every transition is moved up by 1.16 eV, which makes the least direct gap 4.47 eV, as in HSE06. That is also its band gap, to within 0.02 eV.", "The transition across r²SCAN's least direct gap, at L, is forbidden or nearly so: its Kane energy 2|p|²/m is under 0.01 eV. The first transition at that point whose mean Kane energy is 1 eV or more lies 1.19 eV higher.", "Direct absorption that is under 1 per μm, but can still matter in a thick piece, begins at the least direct gap of 4.47 eV.", "Some polarisation reaches 1 per μm at 4.76 eV, and at 5.00 eV all of them do, a spread of 0.24 eV. By axis, it is first reached at 5.00 eV across c and 4.76 eV along c.", "Up to 11 eV, the mean ε₂, smoothed by 0.1 eV, has peaks of 6.7 at 6.0 eV, 3.1 at 7.6 eV, 2.1 at 9.3 eV and 2.0 at 10.2 eV.", "Spin–orbit coupling, which is left out, narrows the least direct gap by 0.11 eV, and may move the onsets by as much."]}, "run_times": {"this_property": ["HSE06 single point (10 atoms, 48 k-points): 7 s on 16 vCPUs (Intel Xeon).", "r²SCAN single point with independent-particle optics (10 atoms, 5×5×5 k-mesh, 65 bands, k·p interpolation between the k-points): 21 s on 4 vCPUs (Intel Xeon).", "r²SCAN single point with independent-particle optics (10 atoms, 5×5×5 k-mesh, 1 k-point for the optics, 23 empty bands): 9 s on 4 vCPUs (Intel Xeon).", "Together these used 3.9 vCPU-minutes."]}}